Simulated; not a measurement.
{"formula": "Ag3AsS4", "space_group": "P-43n", "property": "band gap", "method": {"name": "HSE06, without phonons or spin–orbit coupling, but for the values that name the coupling", "program": "dft", "known_error": "In our tests on 80 compounds of Cu or Ag, HSE06 missed the measured gap by 0.35 eV on average, and was usually too narrow."}, "structure": {"cell": {"a": 7.022}, "sites": [["Ag", "6c", 0.25, 0.5, 0], ["As", "2a", 0, 0, 0], ["S", "8e", 0.18, 0.18, 0.18]], "relaxed_in": "r²SCAN", "starting_structure": "a calculated one from the Open Quantum Materials Database"}, "values": {"band_gap_eV": 1.39, "gap_type": "direct", "valence_top_at": "Γ", "conduction_bottom_at": "Γ", "least_direct_gap_eV": 1.39, "band_gap_with_spin_orbit_eV": 1.38}, "ground_state": {"method": "r²SCAN", "program": "dft", "energy_above_hull_meV_per_atom": 34, "band_gap_eV": 0.7, "magnetic_order": "none"}, "notes_on_the_results": {"notes": ["The gap with spin–orbit coupling is HSE06's, less the 0.01 eV that the coupling takes from the gap in r²SCAN on this structure.", "The remaining notes are on the crystal's structure and ground state.", "The crystal lies 34 meV per atom above another structure of this formula, a measured one (COD 1509825) in space group Pmn2_1."]}, "run_times": {"this_property": ["HSE06 single point with band energies (16 atoms, 54 k-points, bands at 2 k-points): 45 s on 16 vCPUs (AMD EPYC).", "r²SCAN+SOC single point with band energies (16 atoms, 54 k-points, with a search for the band edges over many further k-points): 57 s on 16 vCPUs (AMD EPYC).", "Together these used 27 vCPU-minutes.", "Of these, the runs added for a study of the band edges with spin–orbit coupling (methods run: r²SCAN+SOC) used 15 vCPU-minutes.", "A calculation may also rest on runs that weren't added for it."]}}